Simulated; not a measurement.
{"formula": "TlNbO4", "space_group": "P2/c", "property": "refractive index and optical absorption", "method": {"name": "r²SCAN by independent particles, moved to HSE06's gap, without excitons, local fields, phonons or spin–orbit coupling", "program": "dft", "known_error": "In our tests on 54 crystals with direct gaps over 1.2 eV, it missed the refractive index measured below the gap by 3% on average, while Abbe numbers were about a quarter too high, and absorption near the edge was often only half the measured."}, "notes": ["If p, d or f levels of Tl form a band edge, spin–orbit coupling mixes them, which can brighten a weak or forbidden transition, though not one that parity forbids, and can shrink the spread between polarisations.", "The onsets share the error of HSE06's gap. In our tests on 25 oxides of early transition metals to which it gave 2 to 4 eV, HSE06 missed the measured gap, mostly an edge of absorption, by 0.4 eV on average, and was usually too wide.", "Coordinates of k are in the reciprocal axes of the conventional cell.", "The remaining notes are on the crystal's structure and ground state.", "The gap in r²SCAN is typically 20 to 30% too narrow, by our tests."], "structure": {"cell": {"a": 4.999, "b": 5.9, "c": 5.222, "beta": 91.75}, "sites": [["Tl", "2e", 0, 0.1944, 0.25], ["Nb", "2f", 0.5, 0.6789, 0.25], ["O", "4g", 0.2468, 0.1205, 0.6049], ["O", "4g", 0.2915, 0.4041, 0.0533]], "relaxed_in": "r²SCAN", "starting_structure": "a calculated one, made by putting other elements into a structure from the Materials Project or the Crystallography Open Database and relaxing it with the learned potential PET-OMat"}, "values": {"refractive_index_at_long_wavelengths": 2.31, "electronic_permittivity": 5.33, "refractive_index_at_589_nm": 2.41, "refractive_index_at_589_nm_by_polarisation": {"along b": 2.33, "along c": 2.4, "along a": 2.5}, "birefringence_at_long_wavelengths": 0.143, "birefringence_at_589_nm": 0.171, "abbe_number": 17, "onset_of_direct_absorption_at_1_per_μm_eV": 3.68, "onset_above_band_gap_eV": 0.12, "onset_of_direct_absorption_at_10_per_μm_eV": 4.1, "direct_absorption_at_589_nm_per_μm": 0, "efficiency_of_an_ideal_solar_cell_0.5_μm_thick_by_direct_absorption_percent": 0.6}, "ground_state": {"method": "r²SCAN", "program": "dft", "energy_above_hull_meV_per_atom": 0, "magnetic_order": "none"}, "notes_on_the_results": {"notes": ["Every transition is moved up by 0.92 eV, which makes the least direct gap 3.68 eV, as in HSE06. The band gap in HSE06 is 3.56 eV, and without phonons nothing is absorbed between the two.", "The transition across r²SCAN's least direct gap, at a point near k = (0.03, 0.01, 0.34), is weak: its Kane energy 2|p|²/m is 0.47 eV, as a mean over polarisations. The first transition at that point whose mean Kane energy is 1 eV or more lies 1.61 eV higher.", "Some polarisation reaches 1 per μm at 3.68 eV, and at 3.79 eV all of them do, a spread of 0.11 eV. The first polarisation lies at 8° from a and the last at 12° from c, 88° apart.", "Up to 11 eV, the mean ε₂, smoothed by 0.1 eV, has peaks of 5.5 at 4.6 eV and 8.5 at 6.0 eV."]}, "run_times": {"this_property": ["HSE06 single point with band energies (12 atoms, 60 k-points, bands at 11 k-points): 10 s on 16 vCPUs (Intel Xeon 6975P-C).", "r²SCAN single point with independent-particle optics (12 atoms, 108 k-points, 95 bands, k·p interpolation between the k-points): 73 s on 4 vCPUs (Intel Xeon).", "r²SCAN single point with independent-particle optics (12 atoms, 108 k-points, 1 k-point for the optics, 29 empty bands): 23 s on 4 vCPUs (Intel Xeon).", "Together these used 9.1 vCPU-minutes."]}}